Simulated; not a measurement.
{"formula": "Ba4B2ON4", "space_group": "Cmce", "property": "point defect", "of": {"defect": "O vacancy"}, "method": {"name": "HSE06 supercell at one k-point, with the atoms held where r²SCAN left them after a search in PBEsol, and corrected for its size", "program": "VASP 6.6.1, with our DFT code for the band gap and the permittivities, and pydefect 0.10.1 for the correction", "known_error": "Seven anion vacancies' levels were 0.5 eV from measured ones on average."}, "notes": ["Charges from +2 to 0 were calculated, in a supercell of 66 atoms whose images lie 10.3 Å apart. There, at one mean-value k-point, away from Γ, VASP relaxed five defect structures with PBEsol, and then, with r²SCAN, the best at each charge that the defect held. A relaxation stops, often at its first step in the second functional, once it is predicted to gain under 4 meV more in the first or 8 meV in the second, and that gain is counted. One that runs out of steps may have up to 50 meV left. The size correction (after Kumagai and Oba) uses a static permittivity of 16.3 to 18.0 by axis.", "The remaining notes are on the crystal's structure and ground state.", "The gap in r²SCAN is typically 20 to 30% too narrow, by our tests."], "caution": "Some of these results are doubtful; see the notes after them.", "structure": {"cell": {"a": 15.813, "b": 7.295, "c": 7.323}, "sites": [["Ba", "8d", 0.1741, 0, 0], ["Ba", "8f", 0, 0.1936, 0.3065], ["B", "8d", 0.3623, 0, 0], ["O", "4a", 0, 0, 0], ["N", "16g", 0.1342, 0.13, 0.6289]], "relaxed_in": "r²SCAN", "starting_structure": "a measured one from the Crystallography Open Database"}, "values": {"host_band_gap_eV": 4.0, "stable_charges": [2, 1, 0], "further_charges_may_be_stable": true, "transition_levels": [{"charges": "+2/+1", "above_valence_band_eV": 1.84, "below_conduction_band_eV": 2.16}, {"charges": "+1/0", "above_valence_band_eV": 3.2, "below_conduction_band_eV": 0.8}]}, "ground_state": {"method": "r²SCAN", "program": "our DFT code", "energy_above_hull_meV_per_atom": 0, "magnetic_order": "none"}, "notes_on_the_results": {"notes": ["VASP then ran HSE06 on three of the defect's structures and on the perfect cell, with the atoms held. Those are the states that were stable in r²SCAN or might become so, and the hybrid hasn't tested any other charge. The valence-band top is the perfect cell's highest level, moved by r²SCAN's step from its k-point to the true top, and the gap of 4.0 eV is HSE06's by our DFT code.", "As the Fermi level rises through the gap, the defect's charge goes from +2 to +1, then 0. (+2/+1) lies 1.84 eV above the valence-band top and 2.16 eV below the conduction-band bottom. (+1/0) lies 3.20 eV above the valence-band top and 0.80 eV below the conduction-band bottom. No negative state was found to be stable in the gap.", "Counting from the valence-band top, the study from r²SCAN's energies, in the same gap, has (+2/+1) at 1.84 eV; (+1/0) at 3.22 eV.", "At a charge of +2, its 6 nearest Ba (at first 2.65 to 2.75 Å away) move about 0.15 Å outwards. At a charge of +1, with one unpaired electron and 78% of the atoms' spin on six Ba, its 6 nearest Ba (at first 2.65 to 2.75 Å away) move about 0.1 Å outwards. At a charge of 0, its 6 nearest Ba (at first 2.65 to 2.75 Å away) move about 0.05 Å outwards.", "No run was made at a negative charge, since the search stops where PBEsol shows no level of the defect's own for more electrons, so such a state isn't ruled out.", "HSE06 often makes so wide a gap too narrow, by a few tenths of an eV or, in the widest, by over 2 eV, so levels may lie further from one edge or both than is given, and one just inside the true gap may be missed."]}, "run_times": {"this_property": ["Our DFT code, r²SCAN single point (22 atoms, 36 k-points): 8 s on 4 vCPUs (AMD EPYC).", "Our DFT code, HSE06 single point with band energies, 2 runs (22 atoms, 3×3×3 k-mesh): 55 s (bands at 1 k-point) and 2.9 min (bands at 2 k-points) on 16 vCPUs.", "Our DFT code, r²SCAN single point with band energies (22 atoms, 48 k-points, bands at 4 k-points): 15 s on 4 vCPUs (AMD EPYC).", "Our DFT code, r²SCAN DFPT Γ-point phonons, permittivity and Born charges with their ground state (22 atoms, 36 k-points, further k-points of its own for the field's response): 55 s on 16 vCPUs (AMD EPYC).", "pydefect, finite-size charge corrections, 9 runs: 1 to 3 s each on 4 vCPUs (AMD EPYC), summing to 20 s.", "Its runs, timed or not, include those on the perfect crystal, and the semilocal search for the defect's structures."]}}